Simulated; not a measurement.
{"material": "amorphous SiO₂/largely crystalline HfO₂ with an oxide layer of 50% Be and 50% Cs", "family": "dipole layers between amorphous silica and largely crystalline hafnia", "design": {"dopant": "Cs", "codopant": "Be", "share": 50}, "added_cations_1e14_per_cm2": {"Be": 3.63, "Cs": 3.63}, "method": "Learned potentials made this structure. NEP89 quenched the two films, and PET-MAD relaxed them, and then, with every mass set to 25 u, melted the middle of the stack at 5000 K, held it at 3200 K for 4.5 ps, cooled it to 1400 K in 9 ps and then to 100 K, and relaxed it. r²SCAN at 500 eV (PAW, Γ point, dipole correction) then relaxed it for up to 12 steps, towards 0.12 eV/Å. Atoms tagged 0 stayed where the potentials put them, and those tagged 2 moved as one body. The undoped stacks' and crystalline oxides' values were calculated beforehand in the DFT code, with the same PAW files. A threshold shift is the vacuum step of a blank, which is the same stack with a layer of HfO₂, less this stack's.", "check_against_measurements": "This method missed its check: for six elements, differences between mean shifts were 0.32 V off, where 0.25 was allowed and predicting no change gives 0.44. That supports a large change's direction, and not its size. The other quantities are unchecked. No measured shift was compared for Be. No measured shift was compared for Cs.", "limits": "There is no silicon channel, gate metal or fixed charge, and the layer was put at the interface by hand. The potentials have no explicit long-range electrostatics. PET-MAD's energies favour large dipoles more than r²SCAN's do, so it probably exaggerates differences between layers. The slab's free faces can set its gap. The melt's height is fixed by an assumed volume for each oxide, which the added thickness mostly repeats.", "note": "This is one small glass. Its step scatters from glass to glass by 0.6 to 1.2 V, depending on the layer, so only the mean of many is a prediction. A state's shares are as the DFT code divides it among the atoms, and another division would give other shares.", "zero_of_the_shifts": "The blank only adds HfO₂ to HfO₂, which should shift nothing, yet its vacuum step lies 0.26 ± 0.05 V from that of the stack with no layer, for an unknown cause. So the zero of these shifts is unsure by about that much, and those from the blank were mostly more negative than the measured ones.", "threshold_shift_of_all_cells_V": {"mean": -1.373, "standard_error": 0.101, "cells": 124, "mean_from_the_stack_with_no_layer": -1.105}, "r2SCAN": {"vacuum_step_hafnia_less_silica_eV": -0.763, "slab_gap_eV": 4.056, "highest_filled_state_shares": {"O": 0.96, "Si": 0.0, "Hf": 0.04, "Be": 0.0, "Cs": 0.0}, "lowest_empty_state_shares": {"O": 0.54, "Si": 0.05, "Hf": 0.25, "Be": 0.02, "Cs": 0.15}, "threshold_shift_V": 0.015, "largest_force_left_eV_per_angstrom": 0.107, "dopants": {"Be": {"effective_coordination_number": 3.36, "oxygen_bond_angstrom": 1.588, "share_of_its_oxygens_on_Si": 0.18, "share_of_its_oxygens_on_Hf": 0.82}, "Cs": {"effective_coordination_number": 5.86, "oxygen_bond_angstrom": 3.205, "share_of_its_oxygens_on_Si": 0.5, "share_of_its_oxygens_on_Hf": 0.54}}, "Si_O_Si_bridges": 47, "oxygens_on_one_Si": 3, "O_O_bonds": 0}, "structure_from_the_learned_potentials": {"cell_angstrom": [10.5, 10.5, 29.0], "elements": "O Si Si O Si Si O O O O O O O O Si Si O Si O O Si O Si O O O O O O O O O Si Si Si Si O Si O O O O O O O O O Si Si Si O O Si O Si Si Si O O Si O Si O O O O O O O O Si O O O O Hf O Hf Hf O O Hf O O Hf O O O O O O O O O Hf O O O O Hf Hf O Hf Hf Hf O O Hf O Hf O O Hf Hf Hf O Hf O Hf Hf O Hf O O O O O O O O O O O O Hf O O Hf O O Hf Hf O O O Be Be O Cs Be O O Be O Cs O Cs Cs", "tags": "00111101010010011110101010000111100000111001111110000100010111100000100121211221211121122222111212121221122221222221121211111112212111122221121211111111111111", "positions_angstrom": [[3.792, 8.636, 7.721], [7.759, 6.128, 5.988], [9.373, 1.108, 9.42], [5.378, 8.83, 12.896], [0.056, 8.71, 8.99], [1.97, 9.651, 11.124], [2.529, 9.743, 5.792], [4.028, 5.225, 9.876], [0.84, 8.974, 7.596], [9.717, 7.318, 9.108], [9.82, 1.981, 8.124], [0.315, 0.647, 6.104], [1.092, 8.612, 10.246], [5.934, 2.507, 5.698], [5.158, 8.145, 8.463], [5.457, 1.235, 12.155], [8.255, 3.551, 11.791], [3.181, 1.272, 9.099], [2.85, 0.174, 10.275], [5.305, 6.587, 8.08], [0.428, 1.456, 12.044], [7.894, 6.068, 7.599], [4.531, 5.262, 11.388], [7.062, 10.428, 5.652], [6.436, 3.137, 9.73], [6.581, 5.103, 5.54], [7.075, 1.338, 7.85], [5.059, 8.904, 5.415], [7.426, 7.683, 5.579], [5.056, 8.311, 10.106], [4.372, 6.665, 12.108], [5.643, 0.663, 10.651], [7.31, 4.155, 10.607], [0.003, 4.905, 6.127], [1.467, 10.311, 6.877], [2.9, 5.617, 5.921], [6.392, 8.9, 7.72], [5.436, 4.038, 6.006], [3.205, 4.496, 12.03], [4.589, 2.602, 11.927], [7.914, 1.2, 10.046], [0.161, 3.307, 5.974], [8.515, 2.015, 5.801], [6.144, 5.009, 11.404], [0.947, 10.412, 12.169], [10.433, 1.685, 10.542], [2.825, 2.659, 9.95], [8.167, 2.515, 13.034], [6.308, 1.513, 9.308], [7.073, 1.446, 6.232], [10.377, 5.223, 7.726], [4.625, 1.343, 8.43], [3.629, 8.592, 6.086], [8.475, 5.058, 9.838], [6.535, 8.962, 6.081], [9.963, 1.967, 6.504], [4.356, 5.309, 8.345], [1.723, 2.419, 12.353], [9.2, 5.596, 5.406], [3.054, 2.94, 11.53], [3.037, 8.775, 11.937], [4.555, 8.21, 11.676], [9.629, 10.001, 9.237], [1.372, 5.433, 5.453], [4.016, 4.548, 5.334], [2.956, 5.472, 7.547], [5.168, 4.098, 7.621], [2.117, 0.875, 7.951], [9.67, 1.757, 13.069], [3.246, 7.139, 5.514], [9.157, 5.873, 8.579], [1.245, 1.252, 16.379], [4.462, 7.415, 23.666], [6.652, 3.335, 17.372], [0.965, 10.229, 23.621], [2.718, 4.508, 19.38], [4.403, 9.133, 20.054], [0.964, 3.61, 22.131], [4.465, 8.861, 22.144], [9.674, 4.228, 17.786], [6.216, 5.024, 21.649], [0.617, 2.539, 17.916], [6.146, 8.55, 17.822], [1.829, 4.299, 17.456], [4.464, 3.609, 22.133], [7.839, 3.272, 14.392], [1.136, 9.108, 20.088], [6.216, 10.274, 21.659], [0.964, 4.975, 23.606], [7.962, 10.229, 23.62], [7.966, 4.976, 23.606], [2.714, 5.023, 21.65], [7.969, 3.678, 19.999], [4.49, 3.678, 19.861], [1.977, 7.837, 18.675], [7.962, 2.171, 23.662], [7.293, 5.794, 16.375], [7.962, 7.416, 23.664], [8.644, 9.754, 17.558], [6.213, 6.271, 23.236], [7.713, 7.365, 17.495], [4.462, 2.169, 23.664], [0.964, 8.863, 22.146], [3.141, 0.286, 19.612], [1.823, 9.663, 16.177], [2.715, 2.494, 21.849], [9.714, 7.748, 21.854], [7.964, 8.862, 22.145], [9.713, 10.275, 21.664], [6.211, 9.836, 19.335], [6.213, 7.748, 21.853], [2.713, 10.276, 21.662], [9.713, 6.27, 23.236], [9.712, 1.028, 23.245], [2.714, 6.271, 23.236], [9.926, 1.203, 18.918], [9.794, 9.828, 19.409], [0.964, 2.171, 23.66], [9.468, 5.097, 19.619], [6.213, 1.024, 23.243], [2.911, 9.67, 17.928], [0.416, 5.882, 16.764], [3.279, 9.492, 14.894], [2.239, 1.925, 18.903], [0.818, 3.881, 19.955], [9.228, 1.849, 16.556], [7.291, 1.04, 18.716], [9.713, 2.496, 21.85], [4.468, 10.227, 23.618], [10.368, 9.896, 15.422], [4.465, 4.975, 23.606], [4.917, 1.072, 19.285], [9.996, 4.895, 15.354], [0.45, 6.439, 18.818], [6.319, 2.773, 19.19], [9.715, 5.023, 21.648], [6.212, 2.496, 21.85], [7.963, 3.61, 22.131], [2.714, 7.749, 21.854], [3.219, 6.338, 18.976], [8.24, 4.013, 16.197], [2.714, 1.026, 23.244], [7.994, 9.091, 20.039], [0.964, 7.415, 23.665], [1.823, 7.422, 16.584], [8.554, 0.912, 17.747], [9.78, 9.031, 16.693], [9.489, 7.459, 16.516], [8.382, 9.278, 12.71], [4.281, 9.714, 13.734], [0.448, 9.141, 17.799], [6.965, 1.456, 12.783], [10.276, 0.901, 15.868], [8.164, 6.46, 19.124], [4.203, 2.168, 15.864], [4.554, 0.627, 13.315], [4.526, 6.744, 15.574], [0.277, 5.319, 12.31]]}, "structure_after_r2SCAN": {"cell_angstrom": [10.5, 10.5, 29.0], "elements": "O Si Si O Si Si O O O O O O O O Si Si O Si O O Si O Si O O O O O O O O O Si Si Si Si O Si O O O O O O O O O Si Si Si O O Si O Si Si Si O O Si O Si O O O O O O O O Si O O O O Hf O Hf Hf O O Hf O O Hf O O O O O O O O O Hf O O O O Hf Hf O Hf Hf Hf O O Hf O Hf O O Hf Hf Hf O Hf O Hf Hf O Hf O O O O O O O O O O O O Hf O O Hf O O Hf Hf O O O Be Be O Cs Be O O Be O Cs O Cs Cs", "tags": "00111101010010011110101010000111100000111001111110000100010111100000100121211221211121122222111212121221122221222221121211111112212111122221121211111111111111", "positions_angstrom": [[3.792, 8.636, 7.721], [7.759, 6.128, 5.988], [9.436, 1.095, 9.426], [5.707, 8.707, 12.707], [0.104, 8.686, 9.008], [2.088, 9.572, 11.101], [2.529, 9.743, 5.792], [4.076, 5.188, 9.884], [0.84, 8.974, 7.596], [9.725, 7.318, 9.107], [9.82, 1.981, 8.124], [0.315, 0.647, 6.104], [1.19, 8.543, 10.221], [5.934, 2.507, 5.698], [5.158, 8.145, 8.463], [5.56, 1.142, 12.133], [8.329, 3.532, 11.816], [3.194, 1.254, 9.096], [2.922, 0.113, 10.238], [5.305, 6.587, 8.08], [0.539, 1.372, 11.986], [7.894, 6.068, 7.599], [4.585, 5.217, 11.394], [7.062, 10.428, 5.652], [6.466, 3.126, 9.755], [6.581, 5.103, 5.54], [7.075, 1.338, 7.85], [5.059, 8.904, 5.415], [7.426, 7.683, 5.579], [5.097, 8.277, 10.076], [4.42, 6.62, 12.109], [5.728, 0.612, 10.613], [7.368, 4.124, 10.633], [0.003, 4.905, 6.127], [1.467, 10.311, 6.877], [2.9, 5.617, 5.921], [6.392, 8.9, 7.72], [5.436, 4.038, 6.006], [3.303, 4.419, 12.063], [4.634, 2.472, 11.964], [7.981, 1.223, 10.038], [0.161, 3.307, 5.974], [8.515, 2.015, 5.801], [6.2, 4.965, 11.444], [1.052, 10.33, 12.125], [10.562, 1.644, 10.487], [2.861, 2.62, 9.977], [8.309, 2.418, 12.999], [6.348, 1.513, 9.31], [7.073, 1.446, 6.232], [10.377, 5.223, 7.726], [4.625, 1.343, 8.43], [3.629, 8.592, 6.086], [8.496, 5.051, 9.841], [6.535, 8.962, 6.081], [9.963, 1.967, 6.504], [4.356, 5.309, 8.345], [1.795, 2.345, 12.362], [9.2, 5.596, 5.406], [3.125, 2.872, 11.557], [3.174, 8.742, 11.935], [4.669, 8.141, 11.64], [9.684, 9.977, 9.289], [1.372, 5.433, 5.453], [4.016, 4.548, 5.334], [2.956, 5.472, 7.547], [5.168, 4.098, 7.621], [2.117, 0.875, 7.951], [9.746, 1.587, 12.954], [3.246, 7.139, 5.514], [9.157, 5.873, 8.579], [2.039, 0.781, 16.342], [5.359, 6.897, 23.6], [7.465, 2.898, 17.391], [1.861, 9.711, 23.555], [3.606, 4.003, 19.327], [5.272, 8.63, 19.987], [1.861, 3.091, 22.065], [5.361, 8.343, 22.078], [10.532, 3.737, 17.732], [7.113, 4.506, 21.584], [1.485, 2.061, 17.901], [6.988, 8.091, 17.775], [2.691, 3.803, 17.387], [5.36, 3.09, 22.067], [8.195, 3.085, 14.434], [2.023, 8.604, 20.022], [7.113, 9.756, 21.594], [1.86, 4.456, 23.54], [8.858, 9.71, 23.555], [8.863, 4.458, 23.54], [3.611, 4.505, 21.584], [8.873, 3.163, 19.948], [5.367, 3.176, 19.812], [2.866, 7.316, 18.602], [8.858, 1.653, 23.596], [8.125, 5.38, 16.394], [8.858, 6.897, 23.599], [9.477, 9.237, 17.504], [7.11, 5.753, 23.17], [8.585, 6.93, 17.527], [5.358, 1.651, 23.598], [1.861, 8.344, 22.08], [4.006, -0.223, 19.564], [2.601, 9.225, 16.174], [3.611, 1.976, 21.783], [10.611, 7.23, 21.789], [8.86, 8.344, 22.079], [10.609, 9.756, 21.599], [7.079, 9.361, 19.298], [7.11, 7.23, 21.787], [3.61, 9.757, 21.596], [10.61, 5.751, 23.17], [10.609, 0.509, 23.179], [3.61, 5.752, 23.17], [10.798, 0.692, 18.841], [10.669, 9.33, 19.358], [1.86, 1.653, 23.595], [10.35, 4.598, 19.567], [7.11, 0.505, 23.177], [3.746, 9.182, 17.881], [1.262, 5.366, 16.719], [4.078, 9.038, 14.946], [3.137, 1.439, 18.823], [1.699, 3.352, 19.883], [9.977, 1.344, 16.471], [8.16, 0.554, 18.669], [10.609, 1.978, 21.785], [5.364, 9.709, 23.552], [11.16, 9.415, 15.391], [5.361, 4.456, 23.541], [5.779, 0.575, 19.248], [10.756, 4.42, 15.309], [1.339, 5.923, 18.772], [7.196, 2.275, 19.189], [10.611, 4.505, 21.583], [7.108, 1.977, 21.784], [8.859, 3.092, 22.066], [3.611, 7.231, 21.788], [4.114, 5.823, 18.912], [9.007, 3.583, 16.197], [3.61, 0.507, 23.178], [8.87, 8.58, 19.967], [1.86, 6.897, 23.599], [2.675, 6.892, 16.545], [9.382, 0.395, 17.671], [10.613, 8.524, 16.643], [10.344, 6.95, 16.49], [8.623, 9.142, 12.669], [4.795, 9.507, 13.724], [1.286, 8.625, 17.75], [7.052, 1.425, 12.774], [11.062, 0.415, 15.845], [9.054, 5.967, 19.119], [5.016, 1.84, 15.932], [4.741, 0.433, 13.293], [5.396, 6.372, 15.492], [0.41, 5.358, 12.592]]}, "run_times": ["melt and quench of 2 cells with the learned potential PET-MAD, 64 runs (158 atoms): 2,095 to 4,221 s each on 4 vCPUs (AMD EPYC, Intel Xeon).", "r²SCAN relaxation, 125 runs (158 atoms): 93 to 1,151 s each on 16 vCPUs (AMD EPYC, Intel Xeon).", "HSE06 single point, 4 runs (158 atoms): 336 to 896 s each on 16 vCPUs (AMD EPYC, Intel Xeon)."]}